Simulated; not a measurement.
{"formula": "CsPbI3", "space_group": "Pnma", "property": "relaxed structure and ground state", "method": {"name": "r²SCAN0", "program": "dft", "in_general": "The crystal is relaxed with density functional theory in a plane-wave PAW code, using r²SCAN0, a hybrid of r²SCAN with a quarter of exact exchange, with spin. DFT starts from a learned potential's guess (PET-MAD or PET-OMat) where that lies near the starting structure, and from the starting structure too where the guess goes far. A few collinear magnetic orders are tried wherever a moment survives, and the relaxation keeps the starting symmetry unless such an order lowers it. All this is at 0 K, for perfectly ordered crystals, without zero-point energy, spin–orbit coupling, a Hubbard U or long-range dispersion forces. Here r²SCAN relaxes each crystal first and searches its magnetic orders. r²SCAN0 then relaxes it again on a coarser k-mesh, and its energy is corrected to the usual mesh by the change that r²SCAN shows between the two. In HSE06, where we tested it, that leaves an error of about 2 meV per atom in an insulator, and up to 20 in a metal. Where both functionals give a crystal no moments and a gap of over 0.15 eV, and r²SCAN shows that the coarser mesh displaces its structure, that is corrected in the same way.", "caveats": ["r²SCAN0 is meant for wide gaps. In our tests, those that it put under 5 eV were 0.8 eV too wide on average.", "Spin–orbit coupling, which is left out, may narrow this gap. In our tests on 186 insulators with lead, pooled over methods from PBE and r²SCAN to hybrids and G₀W₀, it took 0.3 eV off the gap in the median, and up to 1.4.", "Two forms have this group. This is the black perovskite, and the yellow form is calculated apart."]}, "structure": {"cell": {"a": 9.042, "b": 12.534, "c": 8.546}, "sites": [["Cs", "4c", 0.077, 0.25, 0.4724], ["Pb", "4a", 0, 0, 0], ["I", "4c", 0.4931, 0.25, 0.5794], ["I", "8d", 0.1972, 0.5392, 0.6917]], "relaxed_in": "r²SCAN0", "starting_structure": "a measured one from the Crystallography Open Database", "before_relaxation": {"space_group": "Pnma", "cell": {"a": 8.864, "b": 12.484, "c": 8.578}, "sites": [["Cs", "4c", 0.0616, 0.25, 0.4799], ["Pb", "4a", 0, 0, 0], ["I", "4c", 0.497, 0.25, 0.5646], ["I", "8d", 0.1987, 0.5327, 0.6955]]}}, "values": {"volume_Å3_per_atom": 48.43, "density_g_per_cm3": 4.94, "formation_energy_eV_per_atom": -1.249, "band_gap_eV": 3.16, "least_direct_gap_eV": 3.16, "magnetic_order": "none"}, "measured": ["Measured at 295 K: a = 8.864 Å, b = 12.484 Å and c = 8.578 Å (Straus et al., Journal of the American Chemical Society, 2019; COD 4127359). The relaxed volume is 2.0% larger. In the measured cell, the relaxed fractional coordinates put every atom within 0.16 Å of its measured place."], "notes_on_the_results": {"notes": ["Relaxed CsPbI₃: space group Pnma, 20 atoms in the primitive cell, 48.43 Å³ per atom, 4.94 g/cm³", "Neighbours: Cs has 8 I at 3.87 to 4.22 Å [1 more I at 4.78 Å]. Pb has 6 I (2 at 3.21, 2 at 3.22 and 2 at 3.23 Å) [PbI₆ octahedron]. I1 has 2 Pb at 3.21 Å (155° apart) and 2 Cs at 3.87 and 3.90 Å. I2 has 2 Pb at 3.22 and 3.23 Å (150° apart) and 3 Cs (1 at 3.89, 1 at 4.11 and 1 at 4.22 Å).", "DFT ends in this structure both from the starting structure and from a learned potential's guess. Those two relaxations were in r²SCAN, from whose result r²SCAN0 went on.", "Formation energy: −1.249 eV per atom, from bcc Cs (space group Im-3m), fcc Pb (space group Fm-3m) and solid I₂ (space group Cmce).", "Magnetism: no moments.", "r²SCAN had relaxed the crystal to 48.84 Å³ per atom.", "Band gap (r²SCAN0): 3.16 eV, direct, at Γ. Spin–orbit coupling, which is left out, may narrow this gap. In our tests on 186 insulators with lead, pooled over methods from PBE and r²SCAN to hybrids and G₀W₀, it took 0.3 eV off the gap in the median, and up to 1.4. On this structure r²SCAN's gap is 2.09 eV, and direct. r²SCAN0 is meant for wide gaps. In our tests, those that it put under 5 eV were 0.8 eV too wide on average."]}, "run_times": {"this_calculation": ["r²SCAN single point, 3 runs (20 atoms): from 27 s (8 k-points) to 1.7 min (18 k-points, spin-polarised) on 4 vCPUs (Intel Xeon), summing to 3.4 min.", "r²SCAN single point (20 atoms, 54 k-points): 13 s on 16 vCPUs (AMD EPYC).", "r²SCAN relaxation, 2 runs (20 atoms): 13 s (12 k-points, 5 steps) and 25 s (54 k-points, 4 steps) on 16 vCPUs (AMD EPYC).", "r²SCAN relaxation (20 atoms, 8 k-points, 4 steps): 63 s on 4 vCPUs (Intel Xeon).", "r²SCAN0 relaxation (20 atoms, 8 k-points, 4 steps): 2.1 min on 32 vCPUs (AMD EPYC).", "r²SCAN single point with band energies (20 atoms, 12 k-points, bands at 47 k-points): 21 s on 16 vCPUs (AMD EPYC).", "r²SCAN single point with band energies (20 atoms, 12 k-points, bands at 4 k-points): 35 s on 4 vCPUs (Intel Xeon).", "r²SCAN0 single point (20 atoms, 8 k-points): 20 s on 32 vCPUs (AMD EPYC).", "Together these used 1.9 vCPU-hours."]}}